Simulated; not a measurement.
{"material": "amorphous SiO₂/largely crystalline HfO₂ with an oxide layer of 75% Al and 25% B", "family": "dipole layers between amorphous silica and largely crystalline hafnia", "design": {"dopant": "Al", "codopant": "B", "share": 25}, "added_cations_1e14_per_cm2": {"Al": 5.44, "B": 1.81}, "method": "Learned potentials made this structure. NEP89 quenched the two films, and PET-MAD relaxed them, and then, with every mass set to 25 u, melted the middle of the stack at 5000 K, held it at 3200 K for 4.5 ps, cooled it to 1400 K in 9 ps and then to 100 K, and relaxed it. r²SCAN at 500 eV (PAW, Γ point, dipole correction) then relaxed it for up to 12 steps, towards 0.12 eV/Å. Atoms tagged 0 stayed where the potentials put them, and those tagged 2 moved as one body. The undoped stacks' and crystalline oxides' values were calculated beforehand in the DFT code, with the same PAW files. A threshold shift is the vacuum step of a blank, which is the same stack with a layer of HfO₂, less this stack's.", "check_against_measurements": "This method missed its check: for six elements, differences between mean shifts were 0.32 V off, where 0.25 was allowed and predicting no change gives 0.44. That supports a large change's direction, and not its size. The other quantities are unchecked. Measured with Al alone, in other stacks: +40 mV for each 10¹⁴/cm² (Suarez-Segovia et al., IEEE Electron Device Letters), and +0.12 V for 0.56 nm of its oxide (Zheng et al., IEEE Transactions on Electron Devices, 2022). No measured shift was compared for B.", "limits": "There is no silicon channel, gate metal or fixed charge, and the layer was put at the interface by hand. The potentials have no explicit long-range electrostatics. PET-MAD's energies favour large dipoles more than r²SCAN's do, so it probably exaggerates differences between layers. The slab's free faces can set its gap. The melt's height is fixed by an assumed volume for each oxide, which the added thickness mostly repeats.", "note": "This is one small glass. Its step scatters from glass to glass by 0.6 to 1.2 V, depending on the layer, so only the mean of many is a prediction. A state's shares are as the DFT code divides it among the atoms, and another division would give other shares.", "zero_of_the_shifts": "The blank only adds HfO₂ to HfO₂, which should shift nothing, yet its vacuum step lies 0.26 ± 0.05 V from that of the stack with no layer, for an unknown cause. So the zero of these shifts is unsure by about that much, and those from the blank were mostly more negative than the measured ones.", "threshold_shift_of_all_cells_V": {"mean": 0.13, "standard_error": 0.077, "cells": 128, "mean_from_the_stack_with_no_layer": 0.394}, "r2SCAN": {"vacuum_step_hafnia_less_silica_eV": -2.003, "slab_gap_eV": 4.071, "highest_filled_state_shares": {"Si": 0.02, "O": 0.95, "Hf": 0.01, "Al": 0.02, "B": 0.0}, "lowest_empty_state_shares": {"Si": 0.0, "O": 0.45, "Hf": 0.54, "Al": 0.01, "B": 0.0}, "threshold_shift_V": 0.459, "largest_force_left_eV_per_angstrom": 0.094, "dopants": {"Al": {"effective_coordination_number": 4.05, "oxygen_bond_angstrom": 1.778, "share_of_its_oxygens_on_Si": 0.15, "share_of_its_oxygens_on_Hf": 0.85}, "B": {"effective_coordination_number": 2.97, "oxygen_bond_angstrom": 1.367, "share_of_its_oxygens_on_Si": 0.2, "share_of_its_oxygens_on_Hf": 0.6}}, "Si_O_Si_bridges": 45, "oxygens_on_one_Si": 6, "O_O_bonds": 0}, "structure_from_the_learned_potentials": {"cell_angstrom": [10.5, 10.5, 28.0], "elements": "Si O Si Si Si O O O O Si O O Si O O O O O Si O O Si O O Si Si O Si O Si O O O O Si O O Si O Si O O O Si Si O Si Si Si O Si O O O Si O O O O O O O O Si O O O O O Si O O Hf O Hf O O O O O O Hf O O O Hf Hf O Hf O O Hf Hf Hf O O Hf O Hf O O Hf Hf Hf O Hf O O O Hf O O Hf Hf Hf O O O O O O Hf O O Hf O O O O O O O O O O Hf O O Hf Hf O O O O Al O Al Al O O O Al O O Al O O B O B O O Al O", "tags": "00001001110001000001110011011001110110111000011011000011100110111100100022121212221221212222211121112112212222112212212112211122222111111211111111111111111111111111", "positions_angstrom": [[8.664, 9.329, 5.996], [10.185, 8.838, 5.935], [7.684, 6.596, 5.849], [7.259, 2.282, 8.275], [8.77, 8.634, 10.797], [2.057, 10.131, 5.917], [5.978, 1.662, 7.481], [2.891, 5.71, 11.128], [4.762, 7.655, 11.604], [2.759, 2.362, 8.894], [9.453, 3.037, 5.002], [3.985, 9.291, 7.392], [4.941, 5.082, 6.022], [0.019, 0.207, 9.246], [10.035, 4.465, 7.251], [1.264, 8.725, 7.981], [8.048, 9.364, 7.516], [1.68, 3.224, 8.048], [7.469, 8.053, 8.315], [3.452, 10.009, 12.15], [3.613, 7.33, 9.276], [2.06, 9.145, 12.276], [6.226, 5.941, 5.506], [8.746, 0.332, 5.386], [5.248, 4.374, 8.958], [4.155, 6.531, 10.592], [8.416, 2.32, 7.16], [9.363, 0.906, 10.195], [4.108, 3.23, 9.144], [5.539, 1.998, 5.935], [4.389, 0.881, 5.665], [0.592, 6.607, 11.846], [8.818, 7.854, 12.176], [8.036, 1.513, 9.48], [3.386, 0.126, 6.706], [2.159, 2.033, 10.378], [0.63, 5.1, 9.671], [2.026, 5.938, 5.87], [9.947, 8.209, 9.756], [4.759, 9.303, 11.5], [6.715, 3.686, 8.867], [6.88, 1.986, 5.012], [7.811, 8.13, 5.248], [4.512, 8.522, 8.693], [0.859, 4.606, 8.165], [10.13, 2.002, 11.113], [1.128, 2.426, 11.582], [1.22, 8.806, 6.359], [1.322, 5.388, 11.106], [5.263, 5.42, 10.193], [9.922, 4.499, 5.622], [8.8, 5.603, 5.227], [1.813, 5.718, 7.47], [5.887, 7.891, 8.175], [9.679, 6.569, 12.619], [1.173, 4.016, 11.933], [8.793, 10.209, 11.122], [4.932, 5.23, 7.626], [3.539, 5.602, 5.404], [1.662, 9.041, 10.679], [2.564, 7.921, 13.22], [0.9, 5.006, 5.106], [4.819, 9.604, 9.905], [0.67, 9.2, 9.4], [7.51, 8.165, 9.922], [8.99, 5.14, 12.345], [4.967, 3.49, 5.711], [1.839, 7.519, 5.616], [0.315, 6.576, 16.83], [8.409, 1.913, 5.588], [7.998, 6.759, 7.463], [3.024, 1.074, 7.95], [6.136, 5.181, 21.472], [7.248, 3.431, 21.182], [6.002, 6.948, 15.451], [9.969, 10.429, 20.984], [3.622, 4.445, 17.303], [7.578, 1.682, 22.996], [0.872, 9.827, 13.113], [4.769, 1.679, 22.948], [9.968, 3.424, 20.98], [3.472, 10.428, 22.571], [7.915, 7.29, 16.439], [2.0, 10.428, 21.179], [7.249, 10.434, 21.182], [1.34, 8.378, 17.388], [0.884, 1.678, 21.461], [7.16, 3.107, 18.26], [0.886, 8.679, 21.464], [2.327, 8.68, 22.993], [2.327, 1.681, 22.987], [8.724, 3.429, 22.569], [0.886, 5.177, 21.462], [9.156, 3.407, 18.899], [9.136, 4.5, 15.629], [7.531, 0.163, 13.911], [6.137, 8.683, 21.47], [1.546, 4.455, 15.273], [7.704, 7.105, 18.503], [5.716, 5.247, 19.413], [4.72, 10.432, 20.988], [4.602, 6.976, 18.959], [1.714, 1.762, 17.684], [8.723, 10.431, 22.571], [7.58, 5.18, 22.998], [0.691, 10.474, 14.954], [10.021, 1.68, 22.94], [4.77, 5.18, 22.946], [1.998, 6.929, 21.18], [6.133, 1.682, 21.471], [5.969, 9.893, 12.408], [4.997, 8.736, 15.29], [3.472, 6.928, 22.572], [3.47, 3.429, 22.571], [9.859, 10.319, 18.924], [9.967, 6.928, 20.98], [4.77, 8.678, 22.943], [3.712, 3.522, 14.478], [2.327, 5.178, 22.992], [0.619, 1.637, 19.388], [8.711, 1.338, 18.255], [8.726, 6.929, 22.572], [7.58, 8.685, 22.997], [5.302, 2.25, 16.689], [5.59, 4.233, 17.608], [0.693, 0.077, 17.33], [4.719, 6.929, 20.987], [10.022, 5.177, 22.937], [4.719, 3.429, 20.988], [1.999, 3.43, 21.175], [10.022, 8.674, 22.94], [8.744, 8.718, 18.686], [7.51, 1.868, 15.581], [6.067, 8.243, 19.278], [0.848, 8.836, 19.262], [8.023, 4.777, 14.016], [8.654, 5.323, 18.826], [7.248, 6.932, 21.187], [4.68, 0.124, 16.399], [5.625, 2.795, 14.694], [10.312, 8.888, 15.848], [0.288, 3.619, 17.7], [5.813, 6.429, 17.414], [6.102, 4.615, 15.656], [9.545, 7.351, 15.746], [5.243, 0.752, 14.344], [2.018, 2.936, 14.376], [0.166, 4.812, 16.357], [9.79, 6.646, 14.214], [3.893, 6.441, 15.197], [6.943, 6.425, 13.892], [3.365, 8.088, 14.738], [2.454, 9.245, 15.753], [6.323, 10.475, 17.326], [3.257, 4.878, 15.635], [9.543, 0.995, 14.786], [3.059, 7.62, 17.957], [8.21, 1.018, 14.753], [1.741, 1.716, 15.629], [6.219, 0.076, 13.552], [1.552, 1.912, 13.059], [6.884, 3.312, 13.343], [7.144, 1.548, 17.319], [3.357, 0.741, 17.76]]}, "structure_after_r2SCAN": {"cell_angstrom": [10.5, 10.5, 28.0], "elements": "Si O Si Si Si O O O O Si O O Si O O O O O Si O O Si O O Si Si O Si O Si O O O O Si O O Si O Si O O O Si Si O Si Si Si O Si O O O Si O O O O O O O O Si O O O O O Si O O Hf O Hf O O O O O O Hf O O O Hf Hf O Hf O O Hf Hf Hf O O Hf O Hf O O Hf Hf Hf O Hf O O O Hf O O Hf Hf Hf O O O O O O Hf O O Hf O O O O O O O O O O Hf O O Hf Hf O O O O Al O Al Al O O O Al O O Al O O B O B O O Al O", "tags": "00001001110001000001110011011001110110111000011011000011100110111100100022121212221221212222211121112112212222112212212112211122222111111211111111111111111111111111", "positions_angstrom": [[8.664, 9.329, 5.996], [10.185, 8.838, 5.935], [7.684, 6.596, 5.849], [7.259, 2.282, 8.275], [8.73, 8.55, 10.828], [2.057, 10.131, 5.917], [5.978, 1.662, 7.481], [2.758, 5.669, 11.04], [4.647, 7.528, 11.584], [2.75, 2.348, 8.885], [9.453, 3.037, 5.002], [3.985, 9.291, 7.392], [4.941, 5.082, 6.022], [-0.032, 0.1, 9.27], [10.035, 4.465, 7.251], [1.264, 8.725, 7.981], [8.048, 9.364, 7.516], [1.68, 3.224, 8.048], [7.469, 8.053, 8.315], [3.342, 9.81, 12.238], [3.6, 7.301, 9.216], [1.977, 8.9, 12.311], [6.226, 5.941, 5.506], [8.746, 0.332, 5.386], [5.236, 4.343, 8.943], [4.054, 6.453, 10.528], [8.416, 2.32, 7.16], [9.3, 0.814, 10.186], [4.107, 3.194, 9.133], [5.539, 1.998, 5.935], [4.389, 0.881, 5.665], [0.394, 6.374, 11.927], [8.679, 7.676, 12.163], [7.977, 1.415, 9.458], [3.386, 0.126, 6.706], [2.138, 1.954, 10.339], [0.54, 5.044, 9.666], [2.026, 5.938, 5.87], [9.911, 8.11, 9.788], [4.643, 9.161, 11.516], [6.719, 3.68, 8.876], [6.88, 1.986, 5.012], [7.811, 8.13, 5.248], [4.512, 8.522, 8.693], [0.859, 4.606, 8.165], [10.06, 1.966, 11.025], [1.073, 2.303, 11.522], [1.22, 8.806, 6.359], [1.217, 5.261, 11.116], [5.19, 5.354, 10.201], [9.922, 4.499, 5.622], [8.8, 5.603, 5.227], [1.813, 5.718, 7.47], [5.887, 7.891, 8.175], [9.39, 6.271, 12.496], [1.137, 3.873, 11.913], [8.793, 10.124, 11.176], [4.932, 5.23, 7.626], [3.539, 5.602, 5.404], [1.612, 8.885, 10.704], [2.466, 7.615, 13.18], [0.9, 5.006, 5.106], [4.732, 9.562, 9.948], [0.634, 9.102, 9.414], [7.474, 8.171, 9.918], [8.672, 4.903, 12.024], [4.967, 3.49, 5.711], [1.839, 7.519, 5.616], [-0.065, 5.748, 16.826], [8.409, 1.913, 5.588], [7.998, 6.759, 7.463], [3.024, 1.074, 7.95], [5.54, 4.294, 21.524], [6.652, 2.545, 21.233], [5.677, 6.204, 15.51], [9.373, 9.542, 21.036], [3.279, 3.897, 17.402], [6.982, 0.796, 23.047], [0.747, 9.477, 13.182], [4.174, 0.792, 22.999], [9.372, 2.538, 21.032], [2.876, 9.542, 22.622], [7.55, 6.494, 16.488], [1.404, 9.541, 21.23], [6.653, 9.547, 21.234], [0.923, 7.551, 17.432], [0.288, 0.792, 21.513], [6.737, 2.292, 18.392], [0.29, 7.792, 21.515], [1.732, 7.793, 23.045], [1.731, 0.794, 23.038], [8.128, 2.542, 22.62], [0.29, 4.291, 21.514], [8.724, 2.547, 18.93], [8.845, 3.933, 15.412], [7.332, -0.544, 14.169], [5.541, 7.796, 21.522], [1.253, 3.666, 15.37], [7.249, 6.278, 18.574], [5.235, 4.383, 19.478], [4.124, 9.545, 21.039], [4.121, 6.083, 18.99], [1.246, 0.956, 17.724], [8.127, 9.544, 22.622], [6.984, 4.293, 23.05], [0.358, 9.677, 15.077], [9.426, 0.793, 22.992], [4.174, 4.293, 22.998], [1.402, 6.042, 21.232], [5.538, 0.795, 21.523], [5.898, 9.659, 12.401], [4.69, 8.044, 15.382], [2.876, 6.041, 22.624], [2.874, 2.542, 22.622], [9.39, 9.476, 18.963], [9.371, 6.041, 21.032], [4.174, 7.792, 22.995], [3.474, 2.835, 14.612], [1.731, 4.292, 23.044], [0.109, 0.83, 19.429], [8.285, 0.508, 18.262], [8.13, 6.042, 22.623], [6.984, 7.798, 23.049], [4.935, 1.553, 16.735], [5.213, 3.462, 17.66], [0.307, -0.756, 17.394], [4.123, 6.042, 21.039], [9.426, 4.29, 22.988], [4.123, 2.542, 21.04], [1.403, 2.544, 21.227], [9.426, 7.787, 22.991], [8.224, 7.938, 18.72], [7.208, 1.247, 15.726], [5.559, 7.373, 19.374], [0.325, 7.961, 19.289], [7.85, 4.262, 13.714], [8.219, 4.476, 18.818], [6.652, 6.046, 21.239], [4.267, -0.542, 16.437], [5.434, 2.193, 14.74], [9.96, 8.05, 15.858], [-0.183, 2.772, 17.652], [5.461, 5.679, 17.504], [5.722, 3.954, 15.756], [9.16, 6.512, 15.751], [5.032, 0.125, 14.461], [1.814, 2.189, 14.465], [-0.201, 3.996, 16.342], [9.323, 6.094, 14.094], [3.523, 5.769, 15.178], [6.543, 5.716, 13.888], [3.091, 7.453, 14.77], [2.118, 8.501, 15.856], [5.855, 9.751, 17.422], [2.936, 4.208, 15.697], [9.298, 0.36, 15.069], [2.607, 6.789, 18.003], [7.969, 0.366, 14.98], [1.49, 0.894, 15.634], [6.057, -0.46, 13.683], [1.403, 1.61, 12.924], [6.692, 2.69, 13.365], [6.703, 0.794, 17.403], [2.956, 0.094, 17.845]]}, "run_times": ["melt and quench of 2 cells with the learned potential PET-MAD, 64 runs (164 atoms): 2,180 to 7,327 s each on 4 vCPUs (AMD EPYC, Intel Xeon).", "r²SCAN relaxation, 128 runs (164 atoms): 112 to 1,046 s each on 16 vCPUs (AMD EPYC, Intel Xeon).", "HSE06 single point, 4 runs (164 atoms): 366 to 703 s each on 16 vCPUs (AMD EPYC)."]}